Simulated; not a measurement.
{"formula": "Na3Ca2WO6", "space_group": "C2/m", "property": "refractive index and optical absorption", "method": {"name": "r²SCAN+U by independent particles, moved to HSE06's gap, without excitons, local fields, phonons or spin–orbit coupling", "program": "dft", "known_error": "We have no test on magnets, and in our tests on 54 other crystals with direct gaps over 1.2 eV, it missed the refractive index measured below the gap by 3% on average."}, "notes": ["In a magnet one shift for all transitions is crude, and those within an ion's own shell, which colour many such crystals, are missing. If p, d or f levels of W form a band edge, spin–orbit coupling mixes them, which can brighten a weak or forbidden transition, though not one that parity forbids, and can shrink the spread between polarisations.", "Spin–orbit coupling, which is left out, may change the gap and this spectrum.", "The onsets share the error of HSE06's gap. In our one test on a magnet of a 4d or 5d metal HSE06's gap was about 2 eV wider than the measured one, and in 44 magnetic insulators of 3d metals it missed by 0.7 eV on average.", "The remaining notes are on the crystal's structure and ground state.", "The gap in r²SCAN+U may be too narrow, but a U on Mo or W can also open a gap in a crystal that is really a metal.", "The magnetic orders were compared without spin–orbit coupling, which is strong on W, and can change which is lowest.", "r²SCAN+U can choose the wrong magnetic order, or give one to a crystal that really has none.", "A U can give moments to a compound with one d electron that really has none, as it does the metal SrVO₃, and VO₂, whose ions really pair."], "caution": "Some of these results are doubtful; see the notes after them.", "values": {"refractive_index_at_long_wavelengths": 1.92, "electronic_permittivity": 3.7, "refractive_index_at_589_nm": 1.96, "refractive_index_at_589_nm_by_polarisation": {"along b": 1.89, "nearly perpendicular to the ab plane": 1.94, "at 9° from a": 2.05}, "birefringence_at_long_wavelengths": 0.088, "birefringence_at_589_nm": 0.155, "abbe_number": null, "onset_of_direct_absorption_at_1_per_μm_eV": 2.05, "onset_above_band_gap_eV": 0.2, "onset_of_direct_absorption_at_10_per_μm_eV": 4.56, "direct_absorption_at_589_nm_per_μm": 2.0, "efficiency_of_an_ideal_solar_cell_0.5_μm_thick_by_direct_absorption_percent": 7.1}, "structure": {"cell": {"a": 5.706, "b": 9.881, "c": 5.731, "beta": 109.54}, "sites": [["Na", "2a", 0, 0, 0], ["Na", "4g", 0, 0.3327, 0], ["Ca", "4h", 0, 0.17, 0.5], ["W", "2d", 0, 0.5, 0.5], ["O", "4i", 0.2864, 0, 0.6999], ["O", "8j", 0.2221, 0.3519, 0.7169]], "relaxed_in": "r²SCAN+U (U = 3 eV on W)", "starting_structure": "a calculated one, made by putting other elements into a structure from the Materials Project or the Crystallography Open Database and relaxing it with the learned potential PET-OMat"}, "ground_state": {"method": "r²SCAN+U", "program": "dft", "energy_above_hull_meV_per_atom": 30, "magnetic_order": "antiferromagnetic"}, "notes_on_the_results": {"notes": ["Every transition is moved down by 0.02 eV, which makes the least direct gap 1.88 eV, as in HSE06. The band gap in HSE06 is 1.84 eV, and without phonons nothing is absorbed between the two.", "The transition across r²SCAN+U's least direct gap is forbidden or nearly so: its Kane energy 2|p|²/m is under 0.01 eV. The first transition at that point whose mean Kane energy is 1 eV or more lies 2.97 eV higher.", "Some polarisation reaches 1 per μm at 1.93 eV, but from 3.20 to 4.08 eV none does, and only at 4.41 eV do they all. The first polarisation lies along b and the last along b, 0° apart. In between, the strongest absorption falls back to 0.00 per μm, at 2.26 eV.", "Up to 9 eV, the mean ε₂, smoothed by 0.1 eV, has peaks of 0.20 at 3.0 eV and 4.4 at 5.7 eV.", "Light of 589 nm lies above the direct gap, so the index there is the real part of a complex one, which we haven't tested and which can change fast with the wavelength. The mean index rises by 0.0104 from 656 to 486 nm, for an Abbe number of 91.3, which doesn't count, since the crystal absorbs at or near those wavelengths.", "Sunlight (AM1.5G) offers 18.4 mA/cm² above the band gap of 1.84 eV, of which a film 500 nm thick on a mirror, with no reflection at its front, absorbs 5.1. With only the radiative loss of a perfect absorber with that gap, a film's efficiency would be 7.1%.", "A weaker band lies below the main absorption, and the onset at 1 per μm may be either's.", "HSE06 can hold up moments and open a false gap in a compound of a 4d or 5d metal that is really a metal, as many ruthenates and molybdates are.", "The remaining notes are on the crystal's structure and ground state.", "The lowest calculated mixture of competing phases rests on the fitted energy of W, with which that metal's compounds are usually off by 0.1 eV for each of its atoms, and seldom by over 0.3. Alloys and other metal-rich compounds of W are left out in r²SCAN+U, and one of them might lower the mixture."]}, "run_times": {"this_property": ["HSE06 single point with band energies, 2 runs (24 atoms, 30 k-points, bands at 6 k-points, spin-polarised): 46 to 60 s each on 16 vCPUs (AMD EPYC).", "PBEsol+U single point, 2 runs (24 atoms, 12 k-points, spin-polarised): 8 to 9 s each on 4 vCPUs (AMD EPYC).", "PBEsol+U search for the lowest filling of the orbitals (24 atoms, 12 k-points, spin-polarised, light settings): 45 s on 4 vCPUs (AMD EPYC).", "r²SCAN+U single point with independent-particle optics (24 atoms, 147 k-points, 195 bands, k·p interpolation between the k-points, spin-polarised): 1.8 min on 16 vCPUs (AMD EPYC).", "r²SCAN+U single point with independent-particle optics (24 atoms, 147 k-points, 1 k-point for the optics, 64 empty bands, spin-polarised): 57 s on 16 vCPUs (AMD EPYC).", "Together these used 76 vCPU-minutes."]}}